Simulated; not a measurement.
{"material": "amorphous Sn₈Ge₆Te₈₆", "family": "selector and phase-change alloys", "design": {"base": "Te", "second": "Sn", "second_percent": 8, "third": "Ge", "third_percent": 6, "fourth": null, "fourth_percent": 0}, "nominal_atomic_percent": {"Ge": 6.0, "Sn": 8.0, "Te": 86.0}, "method": "One cell of this glass, which learned potentials quenched from the melt and DFT then relaxed. One cell's values scatter about the glass's. The melts were cooled under a load, which was chosen to bring six trial glasses near their measured densities. So fast a quench leaves more disorder than a real glass has, and the composition may really crystallise or unmix. VASP then calculated the cells in r²SCAN+rVV10 at one k-point, without spin. A cell counts as relaxed if no force is over 0.15 eV/Å. A learned potential proposes how the ions follow a strain or a field, and directions in which it slides are pinned. That can leave one cell's modulus a fifth too high. The moduli are Voigt's averages, an upper bound. Neighbours are counted within 0.4 Å of the sum of their covalent radii but not across four-membered rings, and their means are over the atoms. The mean bond length averages each kind of bond's median. The formation energy is from the elements' crystals and molecules, whose runs had their own cutoff and k-meshes, with no correction. The electrons' responses are plain r²SCAN's. The spectrum is of independent electrons on a finer mesh, with the empty bands raised by HSE06's shift. Tauc's line is fitted where α is 100,000 to 400,000 per cm. The index is at 1550 nm, from that spectrum alone. The index leaves out the defects' absorption, below the Tauc gap or under 0.25 eV in r²SCAN. A nearly gapless cell's index can be a fifth from the others'.", "check_against_measurements": {"summary": "Against measurements on chalcogenide films and glasses, this method's mean error, and its root-mean-square error in a change, were: density 3% low and 4% (32 cases, and 1 with no value); Young's modulus 14% low and 20% (32 cases); index 7% high and 11% (18 cases); dielectric constant κ 4% high and 24% (8 cases, and 2 with no value); Tauc gap 22% low and 29% (27 cases). Over amorphous materials of all sorts, they were 1% high and 2% for 50 bond lengths, and 1% high and 13% for 53 coordination numbers. Between like materials the Tauc gap did no better than predicting no change. There were too few cases to judge dielectric constant κ. No formation energy or thermal conductivity was compared.", "properties": {"density": {"bar": "met", "least_change_taken_as_resolved": "10%"}, "Young's modulus": {"bar": "missed, with an error in a change of 20%, against a bar of 13% and 44% for predicting no change", "least_change_taken_as_resolved": "22%"}, "refractive index": {"bar": "missed, with an error in a change of 11%, against a bar of 3.5% and 22% for predicting no change", "least_change_taken_as_resolved": "13%"}, "mean bond length": {"bar": "missed, with an error in a change of 2.7% among films, against a bar of 2% and 22% for predicting no change", "least_change_taken_as_resolved": "4%"}, "mean coordination number": {"bar": "missed, with an error in a change of 13% (15% among films), against a bar of 10% and 69% for predicting no change", "least_change_taken_as_resolved": "17%"}}, "failed": {"Tauc gap, between like materials": "an error in a change of 29%, against a bar of 9% and 24% for predicting no change"}}, "atoms_in_the_cell": {"Ge": 6, "Sn": 8, "Te": 86}, "density_g_per_cm3": 5.674, "youngs_modulus_gpa": 17.736, "mean_coordination": 2.52, "mean_bond_length_angstrom": 2.848, "formation_energy_ev_per_atom": 0.055, "refractive_index": 4.957, "tauc_gap_ev": 0.381, "bulk_modulus_gpa": 16.867, "shear_modulus_gpa": 6.694, "hse06_gap_between_levels_at_gamma_ev": 0.628, "failures": ["It gave no response to a field. Its Born charges missed their sum rule by over 0.1 e an atom, as a stalled run's can, and it is left out."], "structure_from_the_learned_potential": {"cubic_cell_side_angstrom": 15.135, "positions_angstrom": {"Ge": [[10.371, 9.609, 11.475], [10.298, 3.926, 9.347], [13.226, 0.241, 3.157], [2.816, 3.49, 7.565], [7.228, 0.7, 13.089], [6.483, 11.867, 7.564]], "Sn": [[0.608, 0.21, 6.503], [5.578, 15.016, 5.553], [13.384, 2.571, 0.088], [3.37, 10.28, 13.485], [10.941, 6.959, 6.955], [12.711, 12.58, 5.703], [8.777, 12.952, 11.008], [13.497, 11.69, 11.706]], "Te": [[9.514, 0.672, 11.838], [7.549, 3.76, 7.047], [0.497, 0.713, 9.422], [11.011, 0.846, 1.896], [8.21, 7.188, 5.572], [4.406, 8.057, 10.959], [3.939, 5.808, 7.314], [7.923, 10.125, 2.305], [1.803, 13.96, 12.356], [3.277, 14.172, 15.021], [13.124, 5.96, 10.574], [5.491, 2.212, 11.869], [1.803, 11.814, 0.454], [11.444, 4.641, 0.607], [7.484, 13.608, 1.132], [6.767, 5.859, 8.898], [2.163, 11.915, 5.713], [7.458, 1.308, 0.493], [4.946, 8.912, 7.156], [1.547, 2.927, 5.32], [2.217, 8.297, 1.957], [5.89, 8.318, 2.904], [9.947, 12.965, 4.427], [11.494, 6.908, 3.781], [3.448, 5.594, 14.28], [8.345, 2.218, 9.458], [1.251, 7.65, 5.535], [4.652, 11.236, 9.302], [7.562, 9.722, 14.407], [7.822, 9.845, 10.789], [12.845, 0.597, 5.718], [1.425, 10.755, 11.255], [15.109, 1.698, 2.144], [3.948, 2.149, 14.204], [9.93, 8.475, 0.174], [9.628, 14.496, 7.001], [1.457, 14.108, 3.818], [3.782, 5.642, 3.383], [7.24, 14.258, 8.439], [0.324, 8.175, 11.406], [1.969, 4.728, 1.386], [11.338, 11.631, 2.121], [14.231, 9.864, 14.818], [14.528, 13.694, 13.888], [12.122, 9.59, 9.58], [13.717, 3.943, 6.805], [5.673, 3.601, 3.578], [10.68, 7.419, 12.852], [2.292, 6.705, 9.778], [12.41, 9.6, 5.047], [3.413, 14.574, 7.481], [9.797, 3.953, 13.619], [3.641, 1.549, 3.81], [14.942, 9.547, 4.055], [8.144, 1.626, 4.739], [12.42, 3.302, 10.684], [4.733, 13.85, 10.625], [2.295, 9.482, 7.429], [13.045, 7.347, 0.046], [9.412, 6.366, 9.746], [13.861, 6.235, 2.616], [6.008, 6.26, 12.374], [0.074, 4.378, 13.911], [10.978, 12.261, 8.519], [1.328, 1.93, 13.205], [5.805, 12.04, 5.099], [6.394, 13.307, 12.908], [3.843, 10.539, 2.111], [1.402, 3.292, 9.744], [12.895, 13.961, 9.742], [14.067, 12.842, 2.948], [9.695, 3.533, 3.391], [1.521, 8.079, 14.339], [8.41, 10.062, 7.961], [10.791, 3.97, 6.748], [11.03, 13.692, 0.286], [4.97, 13.845, 2.286], [10.7, 11.738, 12.947], [14.279, 6.384, 7.957], [0.074, 12.527, 7.525], [7.439, 4.311, 14.923], [9.072, 9.997, 4.989], [7.984, 5.806, 3.061], [4.788, 1.872, 7.954], [13.155, 0.806, 12.945], [5.687, 7.587, 14.898]]}}, "structure_relaxed_by_dft": {"cubic_cell_side_angstrom": 15.35, "positions_angstrom": {"Ge": [[10.626, 9.738, 11.801], [10.449, 3.878, 9.19], [13.403, 0.342, 3.319], [3.082, 3.406, 7.739], [7.198, 0.666, 13.216], [6.607, 11.767, 8.093]], "Sn": [[0.831, 0.25, 6.64], [5.662, 15.317, 5.353], [13.374, 2.644, 0.396], [3.324, 10.412, 13.759], [11.002, 7.219, 7.253], [12.983, 12.904, 5.834], [8.628, 13.066, 11.284], [13.627, 11.806, 11.8]], "Te": [[9.399, 0.547, 11.837], [7.598, 3.962, 7.071], [0.786, 0.721, 9.5], [11.153, 0.975, 2.031], [8.274, 7.649, 5.768], [4.422, 8.148, 11.043], [4.131, 5.785, 7.642], [8.541, 10.388, 2.557], [1.68, 14.194, 12.715], [3.167, 14.577, 15.113], [13.547, 5.423, 10.93], [5.266, 1.906, 11.86], [1.844, 12.026, 0.431], [11.501, 4.842, 0.521], [7.517, 13.941, 1.042], [6.903, 5.968, 9.015], [2.075, 12.137, 5.575], [7.55, 1.529, 0.302], [4.89, 8.942, 6.362], [1.648, 2.913, 5.59], [2.986, 8.518, 2.241], [6.165, 8.943, 2.646], [10.182, 13.323, 4.443], [11.663, 7.353, 3.994], [3.43, 5.651, 14.619], [8.412, 2.253, 9.197], [0.799, 8.108, 5.913], [4.72, 11.474, 9.895], [7.86, 9.644, 14.426], [8.052, 9.597, 11.206], [13.193, 0.647, 5.929], [1.247, 10.538, 11.616], [15.261, 1.902, 2.395], [3.766, 2.208, 14.207], [10.184, 8.64, 0.213], [9.779, 14.58, 7.054], [1.459, 14.36, 3.861], [3.234, 5.49, 3.705], [7.344, 14.29, 8.422], [0.414, 7.912, 11.996], [1.726, 4.76, 1.389], [11.62, 12.037, 1.988], [14.637, 10.016, 0.432], [14.559, 13.845, 14.026], [12.26, 9.712, 9.762], [13.8, 4.268, 6.738], [5.491, 3.763, 3.679], [11.253, 7.635, 13.164], [2.284, 6.728, 10.052], [12.785, 9.999, 4.445], [3.521, 14.383, 7.164], [10.413, 3.773, 13.525], [3.819, 1.507, 3.654], [0.099, 9.498, 3.544], [8.024, 1.903, 4.585], [12.641, 2.929, 10.257], [4.836, 14.171, 10.895], [2.415, 9.696, 7.497], [13.43, 7.441, 0.391], [9.68, 6.279, 9.939], [13.899, 6.21, 2.912], [5.973, 6.285, 12.485], [15.108, 4.409, 14.211], [11.137, 12.264, 8.573], [0.935, 2.036, 13.331], [5.805, 11.424, 5.628], [6.385, 13.472, 13.39], [4.124, 11.152, 2.017], [1.583, 3.352, 9.868], [13.266, 13.922, 9.662], [14.225, 13.205, 2.865], [9.386, 3.865, 3.094], [1.766, 8.156, 15.007], [8.519, 9.986, 8.443], [10.885, 4.276, 6.572], [10.994, 14.148, 0.242], [5.062, 14.132, 2.382], [10.827, 12.027, 13.069], [14.118, 6.49, 8.303], [0.126, 12.78, 7.684], [7.816, 4.1, 14.275], [9.543, 10.369, 5.122], [7.85, 6.256, 3.331], [4.875, 1.531, 7.976], [13.319, 0.908, 13.356], [5.963, 7.615, 15.007]]}}, "run_times": ["melt and quench on a learned NEP in LAMMPS, and an anneal on PET-MAD-S 1.6, 6 runs (100 atoms): 918 to 974 s each on 4 vCPUs (AMD EPYC).", "r²SCAN+rVV10 relaxation in VASP, 6 runs (100 atoms): 821 to 1,880 s each on 16 vCPUs (AMD EPYC, Intel Xeon).", "r²SCAN response to a field in VASP, with no result, 3 runs: 110 to 133 s each on 16 vCPUs (AMD EPYC).", "r²SCAN+rVV10 elastic constants in VASP, 6 runs (100 atoms): 1,141 to 2,086 s each on 16 vCPUs (AMD EPYC, Intel Xeon).", "HSE06 levels in VASP, 4 runs (100 atoms): 220 to 284 s each on 16 vCPUs (AMD EPYC).", "r²SCAN optical spectrum in VASP, 4 runs (100 atoms): 652 to 795 s each on 16 vCPUs (AMD EPYC).", "r²SCAN response to a field in VASP (100 atoms): 6,120 s on 16 vCPUs (Intel Xeon)."]}